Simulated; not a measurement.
{"formula": "Rb3Mg2HgCl9", "space_group": "P-3m1", "property": "effective masses", "method": {"name": "r²SCAN+rVV10 without spin–orbit coupling or phonons, as the bare bands' conductivity masses, averaged over each edge's carriers at 300 K", "program": "The DFT code and BoltzTraP2 26.3.1", "known_error": "In our tests against HSE06 with spin–orbit coupling, r²SCAN's mean masses were 8% off for the electrons of 12 semiconductors and 13% off for the holes of nine, which were mostly too light."}, "notes": ["A carrier's mass is the harmonic mean over directions.", "The distance to the next band is the least at one k-point, among the states within 0.1 eV of the edge.", "Spin–orbit coupling on its heavy atoms can change the masses markedly.", "Spin–orbit coupling splits a degenerate valence top, and can make the holes' density-of-states mass lighter.", "The remaining notes are on the crystal's structure and ground state.", "The gap of a halide in r²SCAN+rVV10 is typically 25 to 35% too narrow, by our tests."], "values": {"electron_mass_mₑ": 0.42, "electron_masses_by_direction_mₑ": {"in the ab plane": 0.38, "along c": 0.51}, "electron_density_of_states_mass_mₑ": 0.41, "effective_density_of_conduction_states_at_300_K_per_cm3": 6.5e+18, "conduction_bottom_at": "Γ", "distance_to_the_next_conduction_band_eV": 3.42, "hole_mass_mₑ": 2.8, "hole_masses_by_direction_mₑ": {"in the ab plane": 2.1, "along c": 10}, "hole_density_of_states_mass_mₑ": 10, "effective_density_of_valence_states_at_300_K_per_cm3": 8.2e+20, "valence_top_at": "A", "distance_to_the_next_valence_band_eV": 0.0}, "structure": {"cell": {"a": 7.156, "c": 8.788}, "sites": [["Rb", "1a", 0, 0, 0], ["Rb", "2d", "1/3", "2/3", 0.3366], ["Mg", "2d", "1/3", "2/3", 0.8429], ["Hg", "1b", 0, 0, 0.5], ["Cl", "3e", 0.5, 0, 0], ["Cl", "6i", 0.1719, 0.8281, 0.6752]], "relaxed_in": "r²SCAN+rVV10", "starting_structure": "a calculated one from the Alexandria database"}, "ground_state": {"method": "r²SCAN+rVV10", "program": "dft", "energy_above_hull_meV_per_atom": 24, "magnetic_order": "none"}, "notes_on_the_results": {"notes": ["Two bands meet at the valence top, to within 5 meV."]}, "run_times": {"this_property": ["r²SCAN+rVV10 single point with band energies, 6 runs (15 atoms, 36 k-points): from 6 s (bands at 24 k-points) to 36 s (bands at 320 k-points) on 16 vCPUs (Intel Xeon), summing to 2.1 min.", "BoltzTraP2, band interpolation and Boltzmann transport (15 atoms, 10 bands, 486 irreducible k-points): 10 s on 4 vCPUs (Intel Xeon).", "Together these used 34 vCPU-minutes."]}}